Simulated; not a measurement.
{"formula": "Sr12Mn6O23", "space_group": "P-1", "property": "effective masses", "method": {"name": "r²SCAN+U without spin–orbit coupling or phonons, as the bare bands' conductivity masses, averaged over each edge's carriers at 300 K", "program": "The DFT code and BoltzTraP2 26.3.1"}, "notes": ["A carrier's mass is the harmonic mean over directions.", "The distance to the next band is the least at one k-point, among the states within 0.1 eV of the edge.", "A density-of-states mass is that of one band with both spins which would hold as many carriers.", "The moments are held in their order, which a real crystal may have lost at 300 K. Another order, even of nearly the same energy, can halve or double a heavy mass.", "Values are capped at 50 mₑ. A heavier mass is only rough, and the interpolation's noise can make it far too light.", "The calculated cell is nearly 6 copies of a smaller one. That folds the bands, so the next band can be the same one, brought from another wavevector.", "These masses can depend strongly on the U, and with the same U two codes differed by a quarter in one of our tests. Real carriers in such a crystal may hop as small polarons, which are left out.", "The remaining notes are on the crystal's structure and ground state.", "In our tests on oxides, the gap in r²SCAN with a U missed measured ones by 0.5 eV on average, and was about as often too wide as too narrow.", "r²SCAN+U can choose the wrong magnetic order, or give one to a crystal that really has none."], "caution": "Some of these results are doubtful; see the notes after them.", "structure": {"cell": {"a": 8.5, "b": 8.676, "c": 8.683, "alpha": 76.73, "beta": 84.37, "gamma": 60.71}, "sites": [["Sr", "2i", 0.0987, 0.5831, 0.1308], ["Sr", "2i", 0.0938, 0.0806, 0.6323], ["Sr", "2i", 0.2264, 0.5873, 0.7112], ["Sr", "2i", 0.2392, 0.0813, 0.2018], ["Sr", "2i", 0.4258, 0.2404, 0.4621], ["Sr", "2i", 0.4277, 0.7502, 0.963], ["Mn", "1a", 0, 0, 0], ["Mn", "1g", 0, 0.5, 0.5], ["Mn", "2i", 0.3355, 0.6653, 0.3341], ["Mn", "2i", 0.3307, 0.1685, 0.8328], ["O", "1d", 0.5, 0, 0], ["O", "2i", 0.1021, 0.8174, 0.8707], ["O", "2i", 0.1047, 0.3162, 0.3711], ["O", "2i", 0.1545, 0.3302, 0.6714], ["O", "2i", 0.1618, 0.8367, 0.1629], ["O", "2i", 0.1702, 0.0802, 0.9176], ["O", "2i", 0.1808, 0.5688, 0.4302], ["O", "2i", 0.2284, 0.3476, 0.9645], ["O", "2i", 0.2442, 0.8332, 0.4746], ["O", "2i", 0.4358, 0.9874, 0.7039], ["O", "2i", 0.45, 0.4735, 0.2172], ["O", "2i", 0.4873, 0.2607, 0.7406]], "relaxed_in": "r²SCAN+U (U = 1.7 eV on Mn)", "starting_structure": "a calculated one from the Materials Project"}, "values": {"electron_mass_mₑ": 0.59, "electron_masses_by_direction_mₑ": {"along [1−11]": 0.3, "at 14° from [11−1]": 0.59, "at 17° from [1−1−1]": "over 50"}, "electron_density_of_states_mass_mₑ": 1.2, "effective_density_of_conduction_states_at_300_K_per_cm3": 3.2e+19, "distance_to_the_next_conduction_band_of_its_spin_eV": 0.79, "distance_to_the_conduction_bottom_of_the_other_spin_eV": 0.61, "hole_mass_mₑ": 6.7, "hole_masses_by_direction_mₑ": {"at 2° from [1−11]": 2.5, "at 12° from [11−1]": 28, "at 18° from [1−1−1]": "over 50"}, "hole_density_of_states_mass_mₑ": 7.4, "effective_density_of_valence_states_at_300_K_per_cm3": 5.1e+20, "distance_to_the_next_valence_band_of_its_spin_eV": 0.3, "distance_to_the_valence_top_of_the_other_spin_eV": 0.06}, "ground_state": {"method": "r²SCAN+U", "program": "dft", "energy_above_hull_meV_per_atom": 6, "magnetic_order": "ferrimagnetic", "kind_of_order_is_decided_in_this_method": false}, "notes_on_the_results": {"notes": ["Electrons: 0.30 mₑ along [1−11], 0.59 at 14° from [11−1] and 2600 at 17° from [1−1−1], with a harmonic mean of 0.59. Their density-of-states mass, that of one band with both spins which would hold as many carriers as all their valleys do, is 1.18 mₑ. At the edge's own wavevector, the next band of its spin lies 1.08 eV higher. Among the states within 0.1 eV of the edge, that vertical distance falls to about 0.79 eV. The other spin's edge lies about 0.61 eV higher.", "Holes: 2.46 mₑ at 2° from [1−11], 28.0 at 12° from [11−1] and 340 at 18° from [1−1−1], with a harmonic mean of 6.75. Their density-of-states mass, that of one band with both spins which would hold as many carriers as all their valleys do, is 7.41 mₑ. At the edge's own wavevector, the next band of its spin lies 0.42 eV lower. Among the states within 0.1 eV of the edge, that vertical distance falls to about 0.30 eV. The other spin's edge lies about 0.06 eV lower.", "The gap of these bands, 0.83 eV, is well under HSE06's, 1.87, but HSE06 can overstate the gaps of such compounds, so either may be the nearer.", "The remaining notes are on the crystal's structure and ground state.", "The magnetic order is undecided, since the runs disagree on how the lowest states rank."], "on_the_method": {"known_error": "We have no test on magnets or on bands as narrow as its holes', whose masses depend strongly on the functional and the U, and whose real carriers often hop as small polarons."}}, "run_times": {"this_property": ["r²SCAN+U single point with band energies, 9 runs (41 atoms, 100 k-points, spin-polarised): from 2.4 min (bands at 1 k-point) to 7.6 min (bands at 160 k-points) on 16 vCPUs (AMD EPYC), summing to 48 min.", "BoltzTraP2, band interpolation and Boltzmann transport (41 atoms, 8 bands, 598 irreducible k-points): 39 s on 4 vCPUs (AMD EPYC).", "Together these used 13 vCPU-hours."]}}